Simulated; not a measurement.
{"formula": "K3Li2AlF9", "space_group": "P-3m1", "property": "plasma frequency and Fermi velocity", "method": {"name": "r²SCAN", "program": "The DFT code and BoltzTraP2 26.3.1", "known_error": "In our tests on 28 metals, its plasma frequencies missed the measured ones by 13% in the median and were mostly too high, most of all in the magnets Fe and FeSn, at 1.7 and 2.6 times the measured."}, "notes": ["BoltzTraP2 interpolated the bands from 375 irreducible k-points. The sums over the Fermi surface are at 300 K, without spin–orbit coupling. The plasma frequency is Drude's, unscreened. All electrons are taken to have one mean free path λ, which isn't calculated. Correlations that make electrons heavier are left out.", "These are the figures of the magnetic order that is given, and can change much with that order.", "The remaining notes are on the crystal's structure and ground state.", "r²SCAN can give a metal moments that are too large, or that the real one lacks, and can choose the wrong order."], "caution": "Some of these results are doubtful; see the notes after them.", "structure": {"cell": {"a": 5.474, "c": 6.961}, "sites": [["K", "1a", 0, 0, 0], ["K", "2d", "1/3", "2/3", 0.3251], ["Li", "2d", "1/3", "2/3", 0.808], ["Al", "1b", 0, 0, 0.5], ["F", "3e", 0.5, 0, 0], ["F", "6i", 0.1562, 0.8438, 0.6506]], "relaxed_in": "r²SCAN", "starting_structure": "a calculated one from the Alexandria database"}, "values": {"plasma_frequency_eV": 0.86, "rms_fermi_velocity_1e5_m_per_s": 1.31, "resistivity_times_mean_free_path_1e-16_ohm_m2": 98.4, "lowest_plasma_frequency_eV": 0.03, "highest_plasma_frequency_eV": 1.05, "resistivity_times_mean_free_path_along_best_axis_1e-16_ohm_m2": 65.6, "resistivity_times_mean_free_path_along_worst_axis_1e-16_ohm_m2": null, "spin_polarisation_of_current_percent": -100}, "ground_state": {"method": "r²SCAN", "program": "dft", "energy_above_hull_meV_per_atom": 26, "magnetic_order": "ferromagnetic", "kind_of_order_is_decided_in_this_method": false}, "notes_on_the_results": {"notes": ["The plasma frequency is 1.05 eV in the ab plane and 0.03 along c, with a root mean square of 0.86.", "The resistivity times λ is 65.6 × 10⁻¹⁶ Ω m² in the ab plane and over 100000 along c, with a harmonic mean of 98.4. A product of over 999 isn't given as a value, since it is only rough, and the k-mesh's noise can make it far too low.", "The mean plasma frequency is 0.00 eV for the majority spin and 0.86 eV for the minority spin, which add in squares. In these sums the two spins have 0.00 and 0.20 states per eV and atom. With one relaxation time, the current's spin polarisation is 100%, in favour of the minority spin.", "A plasma frequency under 0.2 eV may be mostly the k-mesh's noise.", "The remaining notes are on the crystal's structure and ground state.", "The magnetic order is undecided, since the lowest states are too close to rank with confidence.", "The ground state's Fermi level lies about 0.2 eV below a gap of about 8.6 eV, with 1 hole between them for every 15 atoms. The crystal's carriers and moments are those of holes in its anions' p bands. A functional without exact exchange spreads such holes too far, and so can a hybrid on the same symmetric structure. A real crystal would probably trap them, on single anions or in bonds between two, and not be a magnetic metal."]}, "run_times": {"this_property": ["r²SCAN single point with band energies, 5 runs (15 atoms, 486 k-points, spin-polarised): from 11 s (bands at 60 k-points) to 60 s (bands at 320 k-points) on 16 vCPUs (Intel Xeon), summing to 2.7 min.", "BoltzTraP2, band interpolation and Boltzmann transport, 3 runs (15 atoms, 9 bands): from 6 s (60 irreducible k-points) to 7 s (375 irreducible k-points) on 4 vCPUs (AMD EPYC), summing to 19 s.", "Together these used 44 vCPU-minutes."]}}